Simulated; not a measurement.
{"formula": "Cs3Li2UCl9", "space_group": "P-3m1", "property": "magnetic ground state among collinear orders", "method": {"name": "r²SCAN+U (U = 1 eV on uranium)", "program": "dft", "known_error": "On oxides and halides of Ce and uranium we have tested it on only two measured magnets, which are too few to give its error."}, "notes": ["The moments are spins alone, and a site's is that within a sphere whose radius is about 0.4 of its atom's shortest bond.", "The values with spin–orbit coupling rest on a further run, with no atom moved and the spins started along c. All the others leave it out. A small change in an actinide's spin doesn't show that the coupling matters little.", "The moments on uranium are the spins alone, without the orbital moment, which opposes the spin and is usually as large or larger. The real moments on uranium, and their order, may be quite different, or they may vanish.", "In our tests on UO₂, CeO₂ and CeF₃, the gap in r²SCAN+U was about 1 to 3 eV too narrow (against the measured gaps in Chen and Kaltsoyannis, J. Phys. Chem. C 126, 11426, 2022; Lukens et al., Chemical Science, 2023; and Itoh et al., Journal of Luminescence, 2009).", "With spin–orbit coupling a gap in r²SCAN+U is usually too narrow, so it needn't be nearer the real one than the gap without."], "caution": "Some of these results are doubtful; see the notes after them.", "structure": {"cell": {"a": 7.442, "c": 9.404}, "sites": [["Cs", "1a", 0, 0, 0], ["Cs", "2d", "1/3", "2/3", 0.3034], ["Li", "2d", "1/3", "2/3", 0.9017], ["U", "1b", 0, 0, 0.5], ["Cl", "3e", 0.5, 0, 0], ["Cl", "6i", 0.1658, 0.8342, 0.6627]], "relaxed_in": "r²SCAN+U (U = 1 eV on uranium)", "starting_structure": "a calculated one from the Alexandria database"}, "values": {"magnetic_order": "ferromagnetic", "kind_of_order_is_decided_in_this_method": false, "net_moment_μB_per_formula_unit": 2.0, "magnetisation_T": 0.052, "site_moments_μB": {"U": 1.88}, "with_spin_orbit": {"sizes_of_spin_moments_μB": {"U": 1.77}, "net_spin_moment_μB_per_formula_unit": 1.9}, "without_it_on_the_same_k_points": {"sizes_of_spin_moments_μB": {"U": 1.88}, "net_spin_moment_μB_per_formula_unit": 2.0}, "list_of_orders": [{"order": "spins opposed in 2/3 of the U–U pairs at 7.44 Å and all at 9.40 Å", "energy_meV_per_magnetic_atom": -0.1}, {"order": "spins opposed in 2/3 of the U–U pairs at 7.44 Å and none at 9.40 Å", "energy_meV_per_magnetic_atom": 0.0}, {"order": "spins opposed in none of the U–U pairs at 7.44 Å and all at 9.40 Å", "energy_meV_per_magnetic_atom": 0.0}, {"order": "parallel spins", "energy_meV_per_magnetic_atom": 0}]}, "ground_state": {"method": "r²SCAN+U", "program": "dft", "energy_above_hull_meV_per_atom": 15}, "notes_on_the_results": {"notes": ["By their coarse meshes of k-points, the list's energies can be several meV off.", "The magnetic order is undecided, since the lowest states are too close to rank with confidence. One of them has opposed spins and no net moment, and the values are for another. The spins lie 7.4 Å or more apart and hardly couple, so they would be paramagnetic at all but the lowest temperatures.", "No state is clearly lower than this one, of those found from five collinear starts. The list's distances and energies, per U, are from rougher runs with fewer k-points, on the structure relaxed from parallel spins. With the full k-points, and relaxed only where that promised a gain, the best other state lies 0.1 meV per U lower. That is so slight that parallel spins are shown by convention. The gap depends on the order: in r²SCAN+U and on the same k-points, another state, with opposed spins and no net moment, has a gap that is 0.07 eV wider. The list leaves out the state without moments, which lies at +1142.", "The electrons with a U may settle in several states, and this is the lowest that a search found in this cell."]}}